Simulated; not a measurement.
{"property": "capture of carriers at a defect's level", "host": "α-Al₂O₃", "formula": "Al2O3", "space_group": "R-3c", "defect": "an interstitial Mo", "symbol": "Mo_i", "level": "(+5/+4)", "series": ["Capture at the levels of Mo_i in α-Al₂O₃", "Capture at the (+5/+4) level of Mo_i in α-Al₂O₃, alone and with a neighbouring defect", "Capture at the (+5/+4) level of interstitials in α-Al₂O₃", "Capture at the (+5/+4) level of interstitial Mo, in several hosts"], "method": "Every value is calculated by DFT, and not measured, in our plane-wave PAW DFT code. Each is under its method's name: the screened hybrid HSE06; DD-r²SCAN, which is r²SCAN with a share of 1/ε∞ = 0.322 of unscreened exact exchange; the middle-range hybrid HISS; or plain r²SCAN, whose gap is too narrow. The cell has 190 sites, on r²SCAN's lattice, with one mean-value k-point and smooth cutoffs centred on 510 eV (HSE06 and HISS) and 540 eV (DD-r²SCAN and r²SCAN). Each charge's start came from a search of many sites, shapes and spins in r²SCAN and HSE06. HSE06 relaxed those starts. To find two states that a downhill path joins, one charge's structure is then given the other charge and relaxed. Each method relaxed both states at those spins, and followed each along the line through the minima, with closed shells kept unpolarised. Lower electronic states were searched for at both minima's structures, and not at the other points. The points take a looser SCF tolerance than the default, which moved a test's energy by under 0.2 meV. Where the carrier leaves its orbital on the defect, the difference of the two curves is extended as a straight line. Levels have Kumagai and Oba's correction (Phys. Rev. B 89, 195205), and count from that method's own band edges. The ions beyond the cell are added, as a second vibration that a point charge displaces, to the relaxation energies, Huang–Rhys factors, light, barriers and cross-sections. Cross-sections follow Alkauskas, Yan and Van de Walle (Phys. Rev. B 90, 075202), on each method's anharmonic curves. All take HSE06's electron–phonon coupling with the bands within 26 meV of the edge, uncorrected for the cell's charge, and a point charge's Sommerfeld factor at HSE06's harmonic mean mass. That analysis is by our own code. There is no spin–orbit coupling, dispersion term, vibrational entropy or narrowing of the gap by vibrations.", "lab_check": {"result": "This kind missed most of the marks that were set before it was compared with measurements. Only its levels passed. The figures are HSE06's, mostly for Si, Ge and GaN, and no gate oxide or silicon nitride was checked.", "levels": "Passed in HSE06 and DD-r²SCAN, and missed in the other two. 55 of 57 were found, and missed by 0.13 eV on average (10% of the gap), and by up to 0.67. DD-r²SCAN's missed by 0.13, HISS's by 0.18 and r²SCAN's by 0.28. Differences within a host missed by 0.14 eV, which is 90% of their mean size, though those over 0.2 eV had the right sign in 93% of pairs. The only three in oxides (Ga₂O₃ and ZnO) were all about 0.4 eV too shallow (34 to 71% of their depth). HSE06's gaps of GaN and AlN are 8% too narrow, and the other hybrids' 5 to 16% too wide. Oxides' gaps may be further off.", "relaxation_energies": "Missed. 20 were too large by 0.17 eV on average (53% of the measured mean), as an offset and not a factor, and the other hybrids' were larger still. In GaN about 0.07 eV of that comes from how the measured ones are defined. Changes within a host were good to 28%, and those over 0.1 eV had the right sign in 96% of pairs. Ten phonon energies were 37% too low, largely as they leave out the ions beyond the cell.", "light": "Missed. All 16 energies were too low, by 0.45 eV on average (17%; DD-r²SCAN's missed by 12% and HISS's by 11%) and by up to 1.3 in ZnO, though changes over 0.2 eV within a host all had the right sign. Ten widths in GaN were within 11% on average, but their order was unreliable.", "cross_sections": "Missed badly. 30 of 44 got a value. The 16 that release under three times their relaxation energy were off by a median factor of 10, and by up to 10⁵. The other 14 were off by a median factor of about 6,000, and by up to 10¹⁰ or more, nearly all too low, as were all 7 at attractive centres.", "barriers": "Missed. The cross-sections' own had a value for only 11, which missed by 0.02 eV on average, or as much as their size. Of the 16 classical barriers on the curves, 8 were under 0.1 eV, and the rest were 0.12 to 2.3 eV. So a high barrier or a small cross-section here doesn't show that the real capture is slow."}, "known_error": "A random sample, of 69 levels of 25 defects, was repeated in HSE06 in a cell about twice as large, at one k-point. In gaps over 2 eV the levels moved by 0.3% of the gap on average, the relaxation energies by 1.5% of their mean and the barriers by 5% of theirs. In narrower gaps those were 1.3%, 7% and 27%, the last mostly in a few cases. Cross-sections typically moved under twofold, but at worst by over 10⁵ (in Ge). By the later, fuller set of those repeats, about one in nine distances between the minima, and one in seven Huang–Rhys factors, moved by 10% or more. Searching 26 crossings in all coordinates changed their barriers by about 20% of their mean, and lowered 5 by over 0.1 eV. In a small cell, VASP's HSE06 repeated 172 sums of the two relaxation energies to 0.3% of their mean in the wider gaps, and to 0.5% in the narrower. In one more it ended in another electronic state, and was 55% higher. A barrier that rests on an extended curve is rough. Searching 47 defects again, with three times the random moves, found a state that was over 0.1 eV lower at 5 of their 154 stable charges (3%), all in oxides.", "definitions": "Q is the mass-weighted distance along the straight line from the higher charge's minimum (x = 0) to the lower's (x = 1). A charge's relaxation energy is its energy at the other's structure above its own minimum. Its phonon energy is from the cell's curvature along Q about that minimum, and its Huang–Rhys factor counts the phonons in its relaxation. A barrier on the curves is the least classical energy at which the two states meet, with the carrier at its band's edge. Tunnelling or a crossing off the line can make a real activation energy far lower, and a repulsive centre's field adds to it. Marcus's is (released − λ)²/4λ, for the mean relaxation energy λ, where the two are within twofold. A capture is inverted if it releases more than the final charge's relaxation energy. Light's energies are vertical ones, between the level and that band's edge. They're given where they lie in the gap and both charges keep the carrier on the defect, and don't show that it glows. A width is at half height, for a Gaussian. It takes one vibration along the line for all those in the cell, and so is narrower than they would give wherever soft and stiff ones both take part. A cross-section is for direct capture by many phonons alone, into one final structure, and is the coefficient over √(3kT/m), with the density-of-states mass. It leaves out capture through excited or hydrogen-like states, other vibrations, Auger capture and light, so a real one can be far larger. The carrier is taken to be in its band, though many oxides trap holes by themselves. A host's atom between the sites, with an empty site beside it, has sometimes just swung aside by about 1 Å, with its bonds whole. A small v is a vacancy.", "notes_with_values_in_HSE06_unless_they_name_another_method": ["Some of these results are doubtful; see the notes after them."], "band_gap_eV": {"HSE06": 8.11, "DD-r²SCAN": 10.15, "HISS": 9.45, "r²SCAN": 7.15}, "level_above_valence_band_eV": {"HSE06": 0.51, "DD-r²SCAN": 1.26, "HISS": 0.85, "r²SCAN": -0.1}, "distance_between_the_minima_u½Å": {"HSE06": 0.98, "DD-r²SCAN": 1.02, "HISS": 1.02, "r²SCAN": 0.94}, "longest_move_of_an_atom_Å": {"HSE06": 0.09, "DD-r²SCAN": 0.09, "HISS": 0.09, "r²SCAN": 0.08}, "part_of_each_relaxation_energy_from_ions_beyond_the_cell_eV": 0.39, "states": [{"charge": 5, "net_spin_μB": 1, "structure_in_HSE06": "One Mo lies between the sites, with 6 O at 1.91 Å and 2 Al at 2.42 Å.", "relaxation_energy_eV": {"HSE06": 1.06, "DD-r²SCAN": 1.14, "HISS": 1.15, "r²SCAN": 0.96}, "phonon_energy_meV": {"HSE06": 77, "DD-r²SCAN": 78, "HISS": 79, "r²SCAN": 75}, "Huang_Rhys_factor": {"HSE06": 12.0, "DD-r²SCAN": 13.0, "HISS": 13.0, "r²SCAN": 11.0}}, {"charge": 4, "net_spin_μB": 2, "structure_in_HSE06": "One Mo lies between the sites, with 6 O at 1.95 to 1.99 Å and 2 Al at 2.40 Å.", "relaxation_energy_eV": {"HSE06": 1.1, "DD-r²SCAN": 1.18, "HISS": 1.19, "r²SCAN": 1.03}, "phonon_energy_meV": {"HSE06": 78, "DD-r²SCAN": 79, "HISS": 80, "r²SCAN": 77}, "Huang_Rhys_factor": {"HSE06": 13.0, "DD-r²SCAN": 14.0, "HISS": 14.0, "r²SCAN": 12.0}}], "electron_capture": {"reaction": "Mo_i(+5) + e⁻ → Mo_i(+4)", "centre": "attractive", "energy_released_eV": {"HSE06": 7.6, "DD-r²SCAN": 8.89, "HISS": 8.6, "r²SCAN": 7.25}, "barrier_rests_on_an_extended_curve_in": "HSE06, DD-r²SCAN, HISS and r²SCAN", "barrier_on_the_curves_eV": {"HSE06": "over 2.5", "DD-r²SCAN": "over 2.5", "HISS": "over 2.5", "r²SCAN": "over 2.5"}, "Marcus's_barrier_eV": {"HSE06": "over 2.5", "DD-r²SCAN": "over 2.5", "HISS": "over 2.5", "r²SCAN": "over 2.5"}, "emitted_light_eV": {"HSE06": 6.5, "DD-r²SCAN": 7.71, "HISS": 7.41, "r²SCAN": 6.22}, "its_width_at_0_K_eV": {"HSE06": 0.74, "DD-r²SCAN": 0.77, "HISS": 0.77, "r²SCAN": 0.72}, "absorbed_light_that_frees_the_carrier_eV": {"DD-r²SCAN": 10.04}, "doubts_on_the_cross_section": "In HSE06 the capture releases over three times its relaxation energy, where one vibration gives far too little, and other routes usually take over. An attractive centre often captures much faster through its hydrogen-like states.", "direct_multiphonon_cross_section_at_300_K_cm²": {"HSE06": "under 1e-24", "DD-r²SCAN": "under 1e-24", "HISS": "under 1e-24", "r²SCAN": "under 1e-24"}, "in_HSE06": {"coupling_eV_per_u½Å": 0.042, "coupling_taken_at": "Mo_i(+4)", "Sommerfeld_factor_at_300_K": 50.0}}, "hole_capture": {"reaction": "Mo_i(+4) + h⁺ → Mo_i(+5)", "centre": "repulsive", "energy_released_eV": {"HSE06": 0.51, "DD-r²SCAN": 1.26, "HISS": 0.85, "r²SCAN": -0.1}, "barrier_on_the_curves_eV": {"HSE06": 0.07, "DD-r²SCAN": 0.0, "HISS": 0.02}, "Marcus's_barrier_eV": {"HSE06": 0.08, "DD-r²SCAN": 0.0, "HISS": 0.02, "r²SCAN": 0.3}, "emitted_light_eV": {"DD-r²SCAN": 0.11}, "absorbed_light_that_frees_the_carrier_eV": {"HSE06": 1.61, "DD-r²SCAN": 2.44, "HISS": 2.04, "r²SCAN": 0.93}, "doubts_on_the_cross_section": "The coupling along the line is very weak, as it is where symmetry forbids it, so other vibrations, or a band just past the edge, may carry the capture. The coupling is that of one of several orbitals of nearly the same energy, so the carrier's own may differ. A point charge overstates the repulsion of so heavy or weakly screened a carrier.", "direct_multiphonon_cross_section_at_300_K_cm²": {"HSE06": "under 1e-24", "DD-r²SCAN": "under 1e-24", "HISS": "under 1e-24", "r²SCAN": "under 1e-24"}, "in_HSE06": {"coupling_eV_per_u½Å": 0.0001, "coupling_taken_at": "Mo_i(+5)", "Sommerfeld_factor_at_300_K": 6.4e-10}}, "agreement_between_methods": {"the_level_lies": {"in the gap's lower half": "HSE06, DD-r²SCAN and HISS", "outside the gap": "r²SCAN"}, "the_lower_barrier_on_the_curves_is": {"the hole's": "HSE06, DD-r²SCAN, HISS and r²SCAN"}, "the_electron's_capture_is": {"inverted": "HSE06, DD-r²SCAN, HISS and r²SCAN"}, "the_hole's_capture_is": {"not inverted": "HSE06, HISS and r²SCAN", "inverted": "DD-r²SCAN"}, "range_of_λ_among_the_hybrids_as_percent_of_its_mean": 8}, "atoms_in_HSE06": {"orbital_that_takes_the_carrier": "By Löwdin's projections at x = 0.5 and one k-point, which can make like atoms differ, it has 69% on Mo1 (mostly d), 6% on O2 (mostly p) and 6% on O6 (mostly p), and 0% on the half of the atoms that is furthest from the defect.", "bonds_and_near_distances_that_change_most_Å_from_+5_to_+4": ["O2–Al2 2.203 → 2.095", "O6–Al3 2.203 → 2.095", "O4–Al4 2.203 → 2.113", "O5–Al1 2.203 → 2.113", "O2–Mo1 1.913 → 1.990", "O6–Mo1 1.914 → 1.989"], "columns": "atom | place at x = 0, in Å from the defect's middle | move to x = 1, in Å | moments at x = 0 and 1, in μB | Bader charges likewise", "nearest_atoms": ["Mo1 | 0.00 0.00 0.00 | 0.00 0.00 0.00 | 0.63 1.36 | 2.50 2.14", "O1 | 1.57 -0.02 1.10 | 0.03 0.01 0.02 | 0.05 0.06 | -1.47 -1.52", "O2 | -0.77 1.36 1.10 | -0.07 0.05 0.03 | 0.05 0.09 | -1.47 -1.55", "O3 | -1.57 0.02 -1.10 | -0.03 -0.01 -0.02 | 0.05 0.06 | -1.47 -1.52", "O4 | -0.80 -1.35 1.10 | 0.02 -0.05 0.03 | 0.05 0.07 | -1.47 -1.53", "O5 | 0.80 1.35 -1.10 | -0.02 0.05 -0.03 | 0.05 0.07 | -1.47 -1.53", "O6 | 0.77 -1.36 -1.10 | 0.07 -0.05 -0.03 | 0.05 0.09 | -1.47 -1.55", "Al1 | -0.02 2.84 -2.49 | 0.01 -0.02 0.03 | 0.00 0.00 | 2.59 2.59", "Al2 | -2.47 1.40 2.49 | 0.03 0.00 -0.03 | 0.00 0.00 | 2.59 2.59", "Al3 | 2.47 -1.40 -2.49 | -0.03 0.00 0.03 | 0.00 0.00 | 2.59 2.59", "Al4 | 0.02 -2.84 2.49 | -0.01 0.02 -0.03 | 0.00 0.00 | 2.59 2.59"]}, "curves_in_HSE06": {"columns": "x | Q in u½Å | the cell's energy in eV above its own minimum, of Mo_i(+5) | of Mo_i(+4). Brackets mark a point that the curve leaves out, as one charge's electrons are changing their state there or before it, and a dash one that wasn't obtained.", "points": ["-1.91 | -1.88 | 2.607 | –", "-1.41 | -1.39 | 1.406 | –", "-0.93 | -0.92 | 0.605 | –", "-0.46 | -0.45 | 0.143 | (1.443)", "0.00 | 0.00 | 0.000 | 0.705", "0.25 | 0.25 | 0.042 | 0.396", "0.50 | 0.49 | 0.168 | 0.175", "0.75 | 0.74 | 0.375 | 0.044", "1.00 | 0.98 | 0.663 | 0.000", "1.45 | 1.42 | 1.369 | 0.139", "1.93 | 1.90 | 2.392 | 0.599", "2.42 | 2.38 | (3.206) | 1.400", "2.94 | 2.89 | – | 2.600"]}, "host_crystal": {"primitive_cell_Å": ["-4.7596 0.0000 0.0000", "2.3798 -4.1219 0.0000", "-2.3798 1.3740 4.3321"], "supercell_matrix": [[-2, -3, -1], [0, 2, -1], [3, 0, -1]], "nearest_image_Å": 12.7, "means_over_directions_in_r²SCAN": {"optical_permittivity": 3.1, "static_permittivity": 10.1, "mean_longitudinal_optical_phonon_meV": 108}, "masses_of_one_band_and_valley_in_HSE06": {"electron": {"density_of_states": 0.38, "harmonic_mean": 0.38}, "hole": {"density_of_states": 2.1, "harmonic_mean": 0.9}}}, "notes_on_the_results": {"notes_with_values_in_HSE06_unless_they_name_another_method": ["The search for starts, in HSE06 or r²SCAN, met a state well under its own lowest Mo_i(+5), at this charge or another, in which the host had rearranged further or another defect had formed. That state wasn't taken as a start.", "The search for starts, in HSE06 or r²SCAN, met a state well under its own lowest Mo_i(+4), at this charge or another, in which the host had rearranged further or another defect had formed. That state wasn't taken as a start.", "In HSE06, DD-r²SCAN, HISS and r²SCAN the charge correction of Mo_i(+5) is large or fits poorly, so the level is less sure.", "In HSE06, DD-r²SCAN, HISS and r²SCAN the charge correction of Mo_i(+4) is large or fits poorly, so the level is less sure.", "In r²SCAN the level lies outside the gap, so one of the two charges would give up its carrier to a band."]}, "run_times": ["HSE06 relaxation and search for lower electronic states in our DFT code, 3 runs (191 atoms): 26 to 62 s each on one H100.", "HSE06 in our DFT code: both charges' relaxations, the points of both curves, and the searches for lower electronic states (191 atoms): 276 s on one H100.", "HSE06 relaxation of the perfect supercell, and band edges in the primitive cell, in our DFT code (190 atoms): 22 s on one H200.", "HSE06 electron–phonon couplings with the band edges in our DFT code (191 atoms): 155 s on one H100.", "DD-r²SCAN in our DFT code: both charges' relaxations, the points of both curves, and the searches for lower electronic states (191 atoms): 344 s on one H100.", "DD-r²SCAN relaxation of the perfect supercell, and band edges in the primitive cell, in our DFT code (190 atoms): 14 s on one H200.", "HISS in our DFT code: both charges' relaxations, the points of both curves, and the searches for lower electronic states (191 atoms): 358 s on one H100.", "HISS relaxation of the perfect supercell, and band edges in the primitive cell, in our DFT code (190 atoms): 28 s on one H200.", "r²SCAN in our DFT code: both charges' relaxations, the points of both curves, and the searches for lower electronic states (191 atoms): 1,102 s on 32 vCPUs (AMD EPYC 9755).", "r²SCAN relaxation of the perfect supercell, and band edges in the primitive cell, in our DFT code (190 atoms): 12 s on 32 vCPUs (AMD EPYC)."]}